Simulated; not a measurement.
{"formula": "KFeAs2O7", "space_group": "P-1", "property": "Bader charges", "method": {"name": "r²SCAN+U (U = 2.5 eV on Fe), with Bader's analysis of the density", "program": "our DFT code", "known_error": "In our tests on over 100 crystals, our DFT code's and VASP's mean charges of an element differed by 0.01 e in the median, and by about 0.3 e at most, in perchlorates, where our DFT code's match a calculation with all the electrons."}, "notes": ["A Bader charge is not an oxidation state: in a salt it's usually smaller, and in an alloy it also counts how the atoms share the space.", "Our own script averages the atoms' charges, and gives any maximum of the density on a bond between two like atoms of a non-metal or metalloid to those atoms.", "The remaining notes are on the crystal's structure and ground state.", "In our tests on oxides, the gap in r²SCAN with a U missed measured ones by 0.5 eV on average, and was about as often too wide as too narrow.", "r²SCAN+U can choose the wrong magnetic order, or give one to a crystal that really has none."], "structure": {"cell": {"a": 7.668, "b": 8.411, "c": 10.145, "alpha": 89.38, "beta": 89.68, "gamma": 73.73}, "sites": [["K", "2i", 0.1581, 0.4612, 0.1753], ["K", "2i", 0.1816, 0.9406, 0.3252], ["Fe", "2i", 0.234, 0.7342, 0.9069], ["Fe", "2i", 0.2335, 0.2289, 0.5995], ["As", "2i", 0.125, 0.6654, 0.6038], ["As", "2i", 0.1549, 0.1468, 0.9231], ["As", "2i", 0.4381, 0.3234, 0.8551], ["As", "2i", 0.4504, 0.7958, 0.6331], ["O", "2i", -0.0012, 0.7119, 0.9911], ["O", "2i", 0.0031, 0.2169, 0.5134], ["O", "2i", 0.0798, 0.7789, 0.7421], ["O", "2i", 0.1055, 0.181, 0.7633], ["O", "2i", 0.1063, 0.4746, 0.621], ["O", "2i", 0.1875, 0.9556, 0.9809], ["O", "2i", 0.2716, 0.4978, 0.8725], ["O", "2i", 0.3319, 0.9802, 0.5746], ["O", "2i", 0.3333, 0.2623, 0.419], ["O", "2i", 0.3498, 0.6535, 0.558], ["O", "2i", 0.3617, 0.6673, 0.0891], ["O", "2i", 0.366, 0.1827, 0.9562], ["O", "2i", 0.4478, 0.7592, 0.796], ["O", "2i", 0.4531, 0.2456, 0.702]], "relaxed_in": "r²SCAN+U (U = 2.5 eV on Fe)", "starting_structure": "a calculated one from the Materials Project"}, "values": {"mean_charges_e": {"K": 0.89, "Fe": 2.05, "As": 2.83, "O": -1.23}, "mean_basin_volumes_Å3": {"K": 20.1, "Fe": 7.6, "As": 7.9, "O": 15.8}}, "ground_state": {"method": "r²SCAN+U", "program": "our DFT code", "energy_above_hull_meV_per_atom": 0, "magnetic_order": "ferrimagnetic"}, "notes_on_the_results": {"notes": ["The remaining notes are on the crystal's structure and ground state.", "Its opposed Fe moments are equal, as in an antiferromagnet, and it counts as ferrimagnetic only because no symmetry relates their sites."]}, "run_times": {"this_property": ["Our DFT code, r²SCAN+U single point with Bader charges (44 atoms, 64 k-points, spin-polarised): 2.4 min on 16 vCPUs (AMD EPYC)."]}}